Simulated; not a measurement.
{"fragment": "SiCl4", "formula": "SiCl4", "covered_by": "Si*, 16 in the cell, or 15.3 a nm²", "face": "δ-Ni₂Si(100)", "about": "Part of a network of reactions for the thermal atomic layer deposition of Ni2Si on itself. The slab was cut from the crystal at rev-vdW-DF2's lattice (a = 5.016, b = 3.715, c = 7.040 Å), and is 6.9 Å thick, with its lowest 44% of atoms held and Ni outermost. In rev-vdW-DF2 it had the lowest surface energy, by only 1 to 3%, of 57 endings of 9 low-index faces that aren't polar, each in its smallest cell, at chemical potentials midway between those of the film's equilibria with its two neighbouring solids. In rev-vdW-DF2's tests of this slab with Cl, CO and an adatom, a finer k-mesh than the energies' moved an energy of adsorption by up to 0.007 eV (0.5%), a wider cell (where the site was the same) by 0.009 eV (0.7%), and more held layers by 0.07 eV (5.0%), where the percentages are of those energies' mean size. The film is taken to be this form of the crystal, though it may grow in another, or be amorphous.", "method": "Plane-wave PAW DFT in our DFT code. rev-vdW-DF2 made the structures and vibrations, from starts that learned potentials proposed, and r²SCAN+rVV10, optB88-vdW and RPBE are single points on those structures. optB88-vdW is close kin to rev-vdW-DF2, so their agreement shows little. RPBE has no dispersion, so it binds large fragments too weakly, to the slab and to each other. A star marks what is adsorbed. Energies are electronic, with no zero-point energy unless they say so. PET-MAD ran with D3 dispersion. The slab is Ni48Si24, with its lowest 32 atoms held, in a cell of 1.05 nm² by 27.5 Å, with a dipole correction. Its k-mesh is 2×2 shifted for structures and 3×3 for energies, which are extrapolated from a Gaussian smearing of 0.2 eV. Each energy had a search for lower electronic states. rev-vdW-DF2's also tested for a magnet, and the other methods have spin only where it found one. In a bond or a structure the slab's atoms are marked (s) and the layer's (l), and z is from the slab's highest atom under the layer alone. Atoms count as bonded within 1.22 times the sum of their covalent radii plus 0.1 Å, and hollows of different stacking aren't told apart. Wavenumbers are with the slab held still, so by the reduced mass the stretch of a bond to one of its atoms is too low, by up to about half where that atom is much the lighter. The layer is held still too, so the stretch of a heavy atom's bond to one of its light atoms can be several times too low. The layer serves as the surface. Its atoms stay near their places in the lowest arrangement found in which all touch the slab, and none of the slab's moves by over about 1.8 Å. Each energy is taken against that layer alone. Whatever the equation names is added to the whole layer. Whether such a layer would form, or last at a process's temperature, isn't tested here.", "the_layer_alone_in_rev-vdW-DF2": {"copies_by_their_bonds": {"Si to 3 Ni and 2 Si": 5, "Si to 1 Ni": 4, "Si to 2 Ni": 3, "Si to 2 Ni and 1 Si": 2, "Si to 3 Ni and 3 Si": 1, "Si to 3 Ni": 1}, "contacts_of_bonding_length_between_copies": {"Si–Si": 23}}, "known_errors": ["Against 9 binding energies of H, O and small molecules on Ru, Rh and Ir, derived from measurements, the mean absolute error was 0.33 eV (29% of the mean size) in rev-vdW-DF2, 0.49 (43%) in r²SCAN+rVV10, 0.33 (29%) in optB88-vdW and 0.29 (25%) in RPBE. In rev-vdW-DF2, all of them were too strong. RPBE's error is mostly that of NH₃ and two alkanes, which it binds too weakly or not at all. In rev-vdW-DF2, 7 differences between them of over 0.2 eV (0.61 on average) were 25% off, and 100% had the right sign. So rev-vdW-DF2 missed our pass mark (0.2 eV and 25%, with differences under 50% off and 85% right in sign). Trends between faces are barely tested. No measured case had a halogen, a precursor or a large ligand, or was on Mo or a compound.", "That check is of clean faces. Among spectators only two values were checked, water's binding among O on Ru and CO's barrier to burning among O on Rh (with 0.44 of a layer, against the measured 0.5), and the mean absolute error was 0.18 eV (20% of the mean size) in rev-vdW-DF2, 0.33 (37%) in r²SCAN+rVV10, 0.18 (21%) in optB88-vdW and 0.27 (30%) in RPBE. These are too few for a pass.", "A lower arrangement may exist. A fragment that is no step's reactant has seldom had such a start.", "Of 161 random states and tops on covered faces, a search twice as long from another seed found one lower by over 0.1 eV for 29 (18%), by 1.12 eV at most, and only a higher one for 25. It found one for 1 of the 2 that had none.", "In 14 random cases with no spin in the narrower cells, VASP's r²SCAN+rVV10 gave the saddles' heights over their two ends within 0.008 eV of this program's on average (1.0% of their mean size), and 0.04 eV at worst."], "search": "The learned potential PET-MAD relaxed 112 starts, and then 96 changes to the lowest. The starts brought the free molecule down onto the layer, so a lower form may lie behind a barrier. Another learned potential relaxed the lowest again, with more starts. DFT relaxed 5 of the proposed structures.", "reaction": "SiCl4(g) → SiCl4*", "its_energy_eV": {"covered": {"rev-vdW-DF2": -0.47, "r²SCAN+rVV10": -0.47, "optB88-vdW": -0.6, "RPBE": 0.27, "range": "0.87 eV, 192% of their mean size (0.13 eV without RPBE)", "signs": "differ, but only by RPBE's"}, "clean": {"rev-vdW-DF2": -0.95, "r²SCAN+rVV10": -1.14, "optB88-vdW": -0.99, "RPBE": 0.09}}, "rise_from_the_clean_face_eV": {"rev-vdW-DF2": 0.48, "r²SCAN+rVV10": 0.67, "optB88-vdW": 0.39, "RPBE": 0.19, "range": "0.48 eV, 111% of their mean size (0.28 eV without RPBE)", "signs": "agree"}, "in_rev-vdW-DF2": {"bonded": "no bond to the slab", "bonded_on_the_clean_face": "Cl to 1 Ni (×2)", "bonds_to_the_slab_Å": "none, and the nearest contact is 3.66 Å", "own_bonds_Å": {"Cl1–Si2": 2.03, "Si2–Cl3": 2.03, "Si2–Cl4": 2.04, "Si2–Cl5": 2.04}, "bader_charge_e": -0.05, "bader_charges_e": {"Cl1": -0.72, "Si2": 2.86, "Cl3": -0.71, "Cl4": -0.74, "Cl5": -0.74}, "work_function_eV": {"the_layer_alone": 4.84, "with_it": 4.67}, "wavenumbers_cm-1": "10 18 26 32 34 36 139 139 204 207 207 393 570 583 595", "structure_Å": "Cl1 0.00 0.00 5.82; Si2 1.63 1.16 5.47; Cl3 2.49 1.71 7.23; Cl4 1.06 2.84 4.45; Cl5 2.99 0.12 4.35"}, "notes": ["SiCl4* is bound differently on the clean face (Cl to 1 Ni (×2)), so the two faces' values are of unlike states."], "run_times": ["a search for a fragment's layers with the learned potential PET-MAD (97 atoms): 3,870 s on 16 vCPUs (AMD EPYC).", "anneals by molecular dynamics, and relaxations with a learned potential, and not DFT (88 atoms): 92 s on one shared H100.", "relaxations with a learned potential, and not DFT, 2 runs (88 to 93 atoms): 1 to 21 s each on one shared H100.", "rev-vdW-DF2 relaxation of a slab in our DFT code, 9 runs (88 to 93 atoms): 44 to 308 s each on 16 vCPUs (AMD EPYC).", "rev-vdW-DF2 single point on a slab in our DFT code, with a search for lower electronic states, 4 runs (88 to 93 atoms): 26 to 587 s each on 16 vCPUs (AMD EPYC, Intel Xeon).", "a search for a fragment's poses with the learned potential PET-MAD (93 atoms): 691 s on 16 vCPUs (AMD EPYC).", "r²SCAN+rVV10 single point on a slab in our DFT code, with a search for lower electronic states, 2 runs (88 to 93 atoms): 171 to 357 s each on 16 vCPUs (AMD EPYC, Intel Xeon).", "optB88-vdW single point on a slab in our DFT code, with a search for lower electronic states, 2 runs (88 to 93 atoms): 56 to 98 s each on 16 vCPUs (AMD EPYC, Intel Xeon).", "RPBE single point on a slab in our DFT code, with a search for lower electronic states, 2 runs (88 to 93 atoms): 87 to 137 s each on 16 vCPUs (Intel Xeon).", "rev-vdW-DF2 force constants of an adsorbate by finite differences in our DFT code (93 atoms): 495 s on 16 vCPUs (AMD EPYC)."]}